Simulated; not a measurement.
{"material": "ZrO2 with Y on 12.5% of the cation sites and Mo on 6.25% of the cation sites, stress-free", "wanted": "its permittivity, stiffness and piezoelectric constants", "series": ["Fluorite oxides with 4 Y on cation sites and 2 Mo on cation sites, in a cell of 32 formula units, stress-free: the host changes", "ZrO2 with 4 X on cation sites and 2 Mo on cation sites, in a cell of 32 formula units, stress-free: the element X changes", "ZrO2 with 2n Y on cation sites and n Mo on cation sites, in a cell of 32 formula units, stress-free: the number n changes"], "method": "Plane-wave PAW DFT in our DFT code, at 0 K, in a neutral periodic cell of 32 formula units, Zr26Y4Mo2O64, with a smooth cutoff centred at 570 eV (510 in HSE06). Structures were searched with the learned potential PET-MAD, and relaxed on the forces of r²SCAN+rVV10. The cations are in one fixed quasi-random arrangement. The search for the tetragonal phase leans against forms in which Hf and Zr lose their eighth bond, so such a form can lie lower. The cell's edges are relaxed and its angles held, but for the monoclinic one. Values in r²SCAN, PBEsol, LDA and HSE06 are each relaxed again in that functional, on its own lattice. Gaps are between the last filled and the first empty level on four k-points that include Γ, after a search for lower electronic states. Optical permittivities and Born charges are by perturbation theory, on k-points that our DFT code refines. The ions' harmonic response, the stiffness and the Berry phases are by finite differences on the k-point (¼, ¼, ¼), and in HSE06 on those four points.", "definitions": "Permittivities are relative and at fixed strain, stiffnesses are at fixed field, and piezoelectric constants are the proper ones. All are those of one domain, with no part from moving walls, hopping defects or a change of phase. Axes 1, 2 and 3 are x, y and z, which lie along or near each cell's a, b and c. In the polar phase a is the long axis, and c points along the polarisation as counted from the fluorite structure. The tetragonal phase has a cell like the fluorite's, and its fourfold axis is that of its largest shift, which is usually a. d33f is along c, with the plane across it clamped. A mean is a third of the trace. The effective polar frequency is that at which one vibration with all the Born charges' strength would give the ions' part of the permittivity. The shifts are means along axis 3, for a field or a strain along it, and linearity is tested only there. Coordinations are Hoppe's effective ones.", "known_errors": ["Mean errors of r²SCAN+rVV10 against measurements at room temperature, with marks that were set beforehand: monoclinic and polar fluorites' static permittivity, 17% on 4 values (mark 25%); bulk yttria-stabilised zirconia's static permittivity, 21% on 4 values (mark 20%) and 44% on 1 change with doping, which misses; doped tetragonal and cubic films' static permittivity, 41% on 6 values (mark 25%), which misses; yttria-stabilised zirconia's optical permittivity, 9% on 1 value (mark 10%).", "For HfO2 and its alloys alone, the sizes were off by these amounts: static permittivity −31 to +145% (8 values).", "For ZrO2 and its alloys alone, the sizes were off by these amounts: static permittivity −11 to +27% (6 values); optical permittivity +9% (1 value).", "Laboratories differ by up to about half on these permittivities. Stiffnesses, piezoelectric constants, strained films and uncompensated vacancies weren't checked against measurements.", "Against denser k-meshes, in one or two doped cells, the semilocal permittivities, stiffnesses and e33 moved by 0.2% at most, and the shears' e by under 2%, but the one k-point splits tetragonal HfO2's two equal principal values by up to 6%.", "In 16 polar cells VASP, along our DFT code's patterns of shifts, differed on average by 2.9% in the ions' part of ε33, 3.7% in e33 and 0.6% in C33.", "In 3 doped hafnias, the standard deviation between two or three quasi-random arrangements was 0 to 2% in the monoclinic phase's mean static permittivity, 1 to 5% in the polar one's, 18 to 39% in the tetragonal one's and 7 to 43% in e33.", "In 5 doped zirconias, the standard deviation between two or three quasi-random arrangements was 0 to 1% in the monoclinic phase's mean static permittivity, 1 to 10% in the polar one's, 2 to 7% in the tetragonal one's and 3 to 32% in e33."], "doubts": ["Some of these results are doubtful; see the notes after them."], "phases": {"polar orthorhombic (Pca2₁)": {"mean_static_permittivity": {"r²SCAN+rVV10": 26.6, "r²SCAN": 27.8, "PBEsol": 28.0, "LDA": 26.1, "HSE06": 27.0}, "static_permittivity_11_22_33": {"r²SCAN+rVV10": [21.3, 29.0, 29.7], "r²SCAN": [21.6, 30.5, 31.2], "PBEsol": [22.7, 31.1, 30.3], "LDA": [21.7, 28.7, 28.1], "HSE06": [20.9, 29.0, 31.2]}, "mean_optical_permittivity": {"r²SCAN+rVV10": 5.1, "r²SCAN": 5.06, "PBEsol": 5.59, "LDA": 5.6, "HSE06": 4.64}, "e33_C_per_m2": {"r²SCAN+rVV10": -1.98, "r²SCAN": -1.93, "PBEsol": -1.82, "LDA": -2.01, "HSE06": -2.02}, "e31_C_per_m2": {"r²SCAN+rVV10": -2.19, "r²SCAN": -2.64, "PBEsol": -2.03, "LDA": -1.58, "HSE06": -3.03}, "e32_C_per_m2": {"r²SCAN+rVV10": -2.06, "r²SCAN": -2.13, "PBEsol": -1.92, "LDA": -1.86, "HSE06": -2.17}, "e15_C_per_m2": {"r²SCAN+rVV10": -0.3, "r²SCAN": -0.36, "PBEsol": -0.31, "LDA": -0.22, "HSE06": -0.43}, "e24_C_per_m2": {"r²SCAN+rVV10": 0.72, "r²SCAN": 0.63, "PBEsol": 0.75, "LDA": 0.81, "HSE06": 0.38}, "d33_pm_per_V": {"r²SCAN+rVV10": -3.5, "r²SCAN": -3.1, "PBEsol": -3.2, "LDA": -4.2, "HSE06": -4.1}, "d31_pm_per_V": {"r²SCAN+rVV10": -5.0, "r²SCAN": -8.3, "PBEsol": -4.6, "LDA": -2.0, "HSE06": -15.6}, "d32_pm_per_V": {"r²SCAN+rVV10": -3.2, "r²SCAN": -3.0, "PBEsol": -3.1, "LDA": -3.1, "HSE06": -3.3}, "d15_pm_per_V": {"r²SCAN+rVV10": -4.3, "r²SCAN": -6.2, "PBEsol": -4.6, "LDA": -2.8, "HSE06": -11.2}, "d24_pm_per_V": {"r²SCAN+rVV10": 9.2, "r²SCAN": 8.5, "PBEsol": 10.3, "LDA": 10.4, "HSE06": 6.9}, "d33f_pm_per_V": {"r²SCAN+rVV10": -5.86, "r²SCAN": -5.8, "PBEsol": -5.53, "LDA": -5.91, "HSE06": -6.53}, "C11_C22_C33_GPa": {"r²SCAN+rVV10": [304, 343, 344], "r²SCAN": [267, 337, 342], "PBEsol": [298, 332, 335], "LDA": [343, 352, 346], "HSE06": [213, 328, 334]}, "C23_C13_C12_GPa": {"r²SCAN+rVV10": [112, 90, 115], "r²SCAN": [108, 75, 98], "PBEsol": [112, 93, 115], "LDA": [121, 112, 138], "HSE06": [96, 47, 72]}, "C44_C55_C66_GPa": {"r²SCAN+rVV10": [78, 69, 104], "r²SCAN": [75, 60, 97], "PBEsol": [74, 66, 99], "LDA": [79, 77, 110], "HSE06": [70, 46, 90]}, "Hill_bulk_and_shear_moduli_GPa": {"r²SCAN+rVV10": [180, 93], "r²SCAN": [165, 87], "PBEsol": [178, 88], "LDA": [198, 96], "HSE06": [132, 78]}, "gap_eV": {"r²SCAN+rVV10": 2.15, "r²SCAN": 2.19, "PBEsol": 1.87, "LDA": 1.83, "HSE06": 3.4}, "lattice_constants_A": {"r²SCAN+rVV10": [5.307, 5.093, 5.11], "r²SCAN": [5.329, 5.106, 5.126], "PBEsol": [5.291, 5.082, 5.098], "LDA": [5.24, 5.044, 5.056], "HSE06": [5.335, 5.096, 5.116]}, "what_explains_them_in_r²SCAN+rVV10": {"volume_per_cation_site_A3": 34.54, "density_g_per_cm3": 5.925, "by_element": {"Y": {"coordination": 6.7, "bond_A": 2.267, "bader_charge_e": 2.25, "mean_born_charge_e": 4.07, "shift_against_O_pm_per_MV_per_cm": 1.19, "shift_against_O_pm_per_percent_of_strain": -1.92}, "Zr": {"coordination": 6.6, "bond_A": 2.142, "bader_charge_e": 2.69, "mean_born_charge_e": 5.39, "shift_against_O_pm_per_MV_per_cm": 1.03, "shift_against_O_pm_per_percent_of_strain": -1.28}, "Mo": {"coordination": 5.0, "bond_A": 1.896, "bader_charge_e": 2.84, "mean_born_charge_e": 6.21, "shift_against_O_pm_per_MV_per_cm": 0.92, "shift_against_O_pm_per_percent_of_strain": -1.53}, "O": {"coordination": 3.2, "bond_A": 2.124, "bader_charge_e": -1.32, "mean_born_charge_e": -2.64}}, "largest_shear_stress_that_the_held_shape_leaves_GPa": 0.6, "anions'_mean_polar_shift_A": 0.264, "effective_polar_frequency_per_cm": 290, "ions'_part_of_the_permittivity_33": {"linear": 24.7, "between fields of ±1 MV/cm": 24.7}, "with_the_ions_clamped": {"e33_C_per_m2": 0.62, "C33_GPa": 416}, "ions'_part_of_e33_C_per_m2": {"linear": -2.59, "between strains of ±0.5%": -2.59}}}, "tetragonal (P4₂/nmc)": {"mean_static_permittivity": {"r²SCAN+rVV10": 34.3, "r²SCAN": 37.1, "PBEsol": 36.8, "LDA": 32.5, "HSE06": 35.3}, "static_permittivity's_principal_values": {"r²SCAN+rVV10": [23.7, 36.7, 42.5], "r²SCAN": [23.4, 40.0, 47.8], "PBEsol": [25.8, 39.1, 45.5], "LDA": [27.1, 31.6, 38.8], "HSE06": [23.2, 37.3, 45.4]}, "mean_optical_permittivity": {"r²SCAN+rVV10": 5.07, "r²SCAN": 5.04, "PBEsol": 5.56, "LDA": 5.59, "HSE06": 4.68}, "Hill_bulk_and_shear_moduli_GPa": {"r²SCAN+rVV10": [178, 64]}, "gap_eV": {"r²SCAN+rVV10": 2.65, "r²SCAN": 2.67, "PBEsol": 2.36, "LDA": 2.3, "HSE06": 3.89}, "lattice_constants_A": {"r²SCAN+rVV10": [5.213, 5.131, 5.113], "r²SCAN": [5.242, 5.14, 5.125], "PBEsol": [5.191, 5.12, 5.1], "LDA": [5.121, 5.085, 5.058], "HSE06": [5.224, 5.125, 5.108]}, "share_of_Hf_and_Zr_with_eight_bonds_of_those_that_vacancies_allow": {"r²SCAN+rVV10": 0.73, "r²SCAN": 0.69, "PBEsol": 0.73, "LDA": 0.85, "HSE06": 0.65}, "what_explains_them_in_r²SCAN+rVV10": {"volume_per_cation_site_A3": 34.19, "density_g_per_cm3": 5.984, "by_element": {"Y": {"coordination": 7.6, "bond_A": 2.305, "bader_charge_e": 2.26, "mean_born_charge_e": 4.02, "shift_against_O_pm_per_MV_per_cm": 1.22}, "Zr": {"coordination": 6.7, "bond_A": 2.158, "bader_charge_e": 2.7, "mean_born_charge_e": 5.47, "shift_against_O_pm_per_MV_per_cm": 1.49}, "Mo": {"coordination": 4.2, "bond_A": 1.812, "bader_charge_e": 2.83, "mean_born_charge_e": 5.96, "shift_against_O_pm_per_MV_per_cm": 1.35}, "O": {"coordination": 3.2, "bond_A": 2.126, "bader_charge_e": -1.33, "mean_born_charge_e": -2.66}}, "largest_shear_stress_that_the_held_shape_leaves_GPa": 0.9, "anions'_mean_tetragonal_shift_along_a_b_c_A": [0.23, 0.1, 0.02], "effective_polar_frequency_per_cm": 250, "ions'_part_of_the_permittivity_33": {"linear": 36.8, "between fields of ±1 MV/cm": 36.9}}}, "monoclinic (P2₁/c)": {"mean_static_permittivity": {"r²SCAN+rVV10": 21.1, "r²SCAN": 21.7, "PBEsol": 22.2, "LDA": 20.8, "HSE06": 21.3}, "static_permittivity's_principal_values": {"r²SCAN+rVV10": [16.8, 22.3, 24.2], "r²SCAN": [17.1, 22.9, 25.0], "PBEsol": [17.6, 23.3, 25.6], "LDA": [16.7, 21.8, 23.9], "HSE06": [16.6, 22.3, 24.9]}, "mean_optical_permittivity": {"r²SCAN+rVV10": 5.02, "r²SCAN": 4.96, "PBEsol": 5.46, "LDA": 5.48, "HSE06": 4.56}, "Hill_bulk_and_shear_moduli_GPa": {"r²SCAN+rVV10": [147, 85]}, "gap_eV": {"r²SCAN+rVV10": 2.12, "r²SCAN": 2.1, "PBEsol": 1.81, "LDA": 1.82, "HSE06": 3.25}, "lattice_constants_A": {"r²SCAN+rVV10": [5.288, 5.147, 5.255], "r²SCAN": [5.347, 5.177, 5.246], "PBEsol": [5.3, 5.15, 5.233], "LDA": [5.236, 5.105, 5.201], "HSE06": [5.361, 5.176, 5.21]}, "what_explains_them_in_r²SCAN+rVV10": {"angles_deg": [90.0, 90.0, 98.9], "volume_per_cation_site_A3": 35.33, "density_g_per_cm3": 5.792, "by_element": {"Y": {"coordination": 6.8, "bond_A": 2.257, "bader_charge_e": 2.24, "mean_born_charge_e": 4.02, "shift_against_O_pm_per_MV_per_cm": 0.55}, "Zr": {"coordination": 6.6, "bond_A": 2.142, "bader_charge_e": 2.68, "mean_born_charge_e": 5.34, "shift_against_O_pm_per_MV_per_cm": 0.62}, "Mo": {"coordination": 5.9, "bond_A": 1.954, "bader_charge_e": 2.84, "mean_born_charge_e": 6.42, "shift_against_O_pm_per_MV_per_cm": 0.61}, "O": {"coordination": 3.3, "bond_A": 2.131, "bader_charge_e": -1.32, "mean_born_charge_e": -2.62}}, "largest_shear_stress_that_the_held_shape_leaves_GPa": 0.6, "effective_polar_frequency_per_cm": 334, "ions'_part_of_the_permittivity_33": {"linear": 17.2, "between fields of ±1 MV/cm": 17.2}}}}, "changes": {"from": "ZrO2, stress-free", "the polar phase's mean static permittivity": {"r²SCAN+rVV10": 1.6, "r²SCAN": 2.0, "PBEsol": 1.6, "LDA": 1.6, "HSE06": 2.2, "methods_agree_on_the_sign": "yes"}, "the polar phase's e33, in C/m²": {"r²SCAN+rVV10": -0.32, "r²SCAN": -0.45, "PBEsol": -0.26, "LDA": -0.23, "HSE06": -0.61, "methods_agree_on_the_sign": "yes"}, "the polar phase's d33 with its plane clamped, in pm/V": {"r²SCAN+rVV10": -1.43, "r²SCAN": -1.9, "PBEsol": -1.24, "LDA": -1.15, "HSE06": -2.97, "methods_agree_on_the_sign": "yes"}, "the tetragonal phase's mean static permittivity": {"r²SCAN+rVV10": -14.4, "r²SCAN": -19.7, "PBEsol": -14.7, "LDA": -7.7, "HSE06": -17.0, "methods_agree_on_the_sign": "yes"}, "the monoclinic phase's mean static permittivity": {"r²SCAN+rVV10": 1.3, "r²SCAN": 1.6, "PBEsol": 1.6, "LDA": 1.3, "HSE06": 2.1, "methods_agree_on_the_sign": "yes"}}, "r²SCAN+rVV10_structure_of_the_polar_phase": {"cell_A": [[10.615, 0.0, 0.0], [0.0, 10.187, 0.0], [0.0, 0.0, 10.221]], "fractional_positions": {"Y": "0.9856 0.9941 0.0032; 0.4894 0.4956 0.4937; 0.5126 0.2554 0.2512; 0.2617 0.4919 0.7461", "Zr": "0.9882 0.9904 0.4979; 0.0174 0.7577 0.7505; 0.0115 0.7561 0.2494; 0.9847 0.4924 0.0012; 0.9874 0.4857 0.5000; 0.0188 0.2563 0.7457; 0.0180 0.2558 0.2485; 0.7721 0.9969 0.7457; 0.7649 0.9914 0.2518; 0.7389 0.7571 0.0086; 0.7383 0.7619 0.5011; 0.7652 0.4873 0.2547; 0.7300 0.2552 0.0012; 0.7380 0.2575 0.4993; 0.4778 0.9935 0.9998; 0.4890 0.0000 0.4965; 0.5141 0.7588 0.2482; 0.4861 0.4892 0.0096; 0.5121 0.2593 0.7543; 0.2601 0.9947 0.7508; 0.2643 0.9868 0.2533; 0.2312 0.7589 0.9985; 0.2289 0.7514 0.4940; 0.2642 0.4905 0.2490; 0.2347 0.2632 0.0024; 0.2394 0.2567 0.4998", "Mo": "0.7665 0.4894 0.7528; 0.5088 0.7686 0.7415", "O": "0.8559 0.8513 0.8698; 0.8882 0.8561 0.6222; 0.8637 0.8562 0.3768; 0.8758 0.8484 0.1297; 0.9310 0.5808 0.8124; 0.8081 0.5862 0.5898; 0.9252 0.5934 0.3314; 0.8185 0.5922 0.0760; 0.8499 0.3668 0.8668; 0.8862 0.3577 0.6262; 0.8701 0.3525 0.3744; 0.8850 0.3575 0.1215; 0.9279 0.0996 0.8170; 0.8216 0.0897 0.5708; 0.9359 0.0879 0.3208; 0.8122 0.0985 0.0825; 0.6014 0.8645 0.8656; 0.6373 0.8979 0.6266; 0.6160 0.8854 0.3774; 0.6328 0.8978 0.1198; 0.6981 0.6310 0.8230; 0.5693 0.6740 0.6009; 0.6754 0.6498 0.3392; 0.5732 0.6587 0.0731; 0.6158 0.3998 0.8721; 0.6514 0.3966 0.6388; 0.6316 0.3893 0.3782; 0.6352 0.3963 0.1223; 0.6800 0.1530 0.8227; 0.5690 0.1651 0.5725; 0.6840 0.1457 0.3355; 0.5658 0.1598 0.0565; 0.3606 0.8603 0.8733; 0.3964 0.8573 0.6355; 0.3640 0.8488 0.3808; 0.3848 0.8565 0.1259; 0.4503 0.6255 0.8209; 0.3204 0.6022 0.5672; 0.4301 0.5917 0.3015; 0.3184 0.5930 0.0598; 0.3753 0.3623 0.8792; 0.3873 0.3467 0.6251; 0.3581 0.3601 0.3751; 0.3769 0.3615 0.1231; 0.4319 0.0898 0.8200; 0.3189 0.0836 0.5695; 0.4309 0.0759 0.3244; 0.3190 0.0916 0.0737; 0.1163 0.8954 0.8680; 0.1390 0.8864 0.6223; 0.1116 0.8902 0.3725; 0.1374 0.8859 0.1289; 0.1734 0.6627 0.8293; 0.0629 0.6526 0.5742; 0.1754 0.6546 0.3211; 0.0623 0.6587 0.0720; 0.1059 0.3846 0.8782; 0.1316 0.3859 0.6181; 0.1142 0.3910 0.3731; 0.1328 0.4019 0.1238; 0.1860 0.1609 0.8226; 0.0725 0.1508 0.5759; 0.1842 0.1549 0.3246; 0.0765 0.1684 0.0781"}}, "notes_on_the_results": {"doubts": ["The polar phase's softest strain has a modulus of 68 GPa in r²SCAN+rVV10, 57 GPa in r²SCAN, 64 GPa in PBEsol, 75 GPa in LDA and 36 GPa in HSE06, so the constants d that involve it are uncertain.", "In r²SCAN+rVV10, r²SCAN, PBEsol and HSE06 the tetragonal cell has distorted with the cell's own period, and only 65 to 73% of the Hf and Zr that could have eight bonds keep them. That can halve its permittivity."]}, "run_times": ["one phase's search with PET-MAD, and its r²SCAN+rVV10 relaxations in our DFT code, 6 runs (96 atoms): 294 to 550 s each on 8 vCPUs (Intel Xeon).", "r²SCAN+rVV10 relaxations and responses to fields and strains, for 3 phases, in our DFT code (96 atoms): 10,754 s on 16 vCPUs (Intel Xeon).", "the phases relaxed again in r²SCAN, in our DFT code, with steps from PET-MAD (96 atoms): 253 s on 8 vCPUs (Intel Xeon).", "r²SCAN relaxations and responses to fields and strains, for 3 phases, in our DFT code (96 atoms): 1,485 s on 16 vCPUs (AMD EPYC).", "the phases relaxed again in PBEsol, in our DFT code, with steps from PET-MAD (96 atoms): 182 s on 8 vCPUs (AMD EPYC).", "PBEsol relaxations and responses to fields and strains, for 3 phases, in our DFT code (96 atoms): 1,465 s on 16 vCPUs (Intel Xeon).", "the phases relaxed again in LDA, in our DFT code, with steps from PET-MAD (96 atoms): 263 s on 8 vCPUs (Intel Xeon).", "LDA relaxations and responses to fields and strains, for 3 phases, in our DFT code (96 atoms): 1,064 s on 16 vCPUs (AMD EPYC).", "HSE06 relaxations and responses to fields and strains, for 3 phases, in our DFT code (96 atoms): 17,747 s on 16 vCPUs (Intel Xeon)."]}